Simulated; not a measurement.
{"property": "capture of carriers at a defect's level", "host": "α-quartz SiO₂", "formula": "SiO2", "space_group": "P3_221", "defect": "As on a site of Si next to a vacancy of Si", "symbol": "As_Si–v_Si", "level": "(-2/-3)", "method": "Every value is calculated by DFT, and not measured, in our plane-wave PAW DFT code. Each is under its method's name: the screened hybrid HSE06; DD-r²SCAN, which is r²SCAN with a share of 1/ε∞ = 0.417 of unscreened exact exchange; the middle-range hybrid HISS; or plain r²SCAN, whose gap is too narrow. The cell has 144 sites, on r²SCAN's lattice, with one mean-value k-point and smooth cutoffs centred on 510 eV (HSE06 and HISS) and 540 eV (DD-r²SCAN and r²SCAN). Each charge's start came from a search of many sites, shapes and spins in r²SCAN and HSE06, on an earlier build. HSE06 relaxed those starts. To find two states that a downhill path joins, one charge's structure is then given the other charge and relaxed. Each method relaxed both states at those spins, and followed each along the line through the minima, with closed shells kept unpolarised. Lower electronic states were searched for at both minima's structures, and not at the other points. The points take a looser SCF tolerance than the default, which moved a test's energy by under 0.2 meV. Where the carrier leaves its orbital on the defect, the difference of the two curves is extended as a straight line. Levels have Kumagai and Oba's correction (Phys. Rev. B 89, 195205), and count from that method's own band edges. The ions beyond the cell are added, as a second vibration that a point charge displaces, to the relaxation energies, Huang–Rhys factors, light, barriers and cross-sections. Cross-sections follow Alkauskas, Yan and Van de Walle (Phys. Rev. B 90, 075202), on each method's anharmonic curves. All take HSE06's electron–phonon coupling with the bands within 26 meV of the edge, uncorrected for the cell's charge, and a point charge's Sommerfeld factor at HSE06's harmonic mean mass. That analysis is by our own code. There is no spin–orbit coupling, dispersion term, vibrational entropy or narrowing of the gap by vibrations.", "lab_check": {"result": "This kind missed most of the marks that were set before it was compared with measurements. Only its levels passed. The figures are HSE06's, mostly for Si, Ge and GaN, and no gate oxide or silicon nitride was checked.", "levels": "Passed in HSE06 and DD-r²SCAN, and missed in the other two. 55 of 57 were found, and missed by 0.13 eV on average (10% of the gap), and by up to 0.67. DD-r²SCAN's missed by 0.13, HISS's by 0.18 and r²SCAN's by 0.28. Differences within a host missed by 0.14 eV, which is 90% of their mean size, though those over 0.2 eV had the right sign in 93% of pairs. The only three in oxides (Ga₂O₃ and ZnO) were all about 0.4 eV too shallow (34 to 71% of their depth). HSE06's gaps of GaN and AlN are 8% too narrow, and the other hybrids' 5 to 16% too wide. Oxides' gaps may be further off.", "relaxation_energies": "Missed. 20 were too large by 0.17 eV on average (53% of the measured mean), as an offset and not a factor, and the other hybrids' were larger still. In GaN about 0.07 eV of that comes from how the measured ones are defined. Changes within a host were good to 28%, and those over 0.1 eV had the right sign in 96% of pairs. Ten phonon energies were 37% too low, largely as they leave out the ions beyond the cell.", "light": "Missed. All 16 energies were too low, by 0.45 eV on average (17%; DD-r²SCAN's missed by 12% and HISS's by 11%) and by up to 1.3 in ZnO, though changes over 0.2 eV within a host all had the right sign. Ten widths in GaN were within 11% on average, but their order was unreliable.", "cross_sections": "Missed badly. 30 of 44 got a value. The 16 that release under three times their relaxation energy were off by a median factor of 10, and by up to 10⁵. The other 14 were off by a median factor of about 6,000, and by up to 10¹⁰ or more, nearly all too low, as were all 7 at attractive centres.", "barriers": "Missed. The cross-sections' own had a value for only 11, which missed by 0.02 eV on average, or as much as their size. Of the 16 classical barriers on the curves, 8 were under 0.1 eV, and the rest were 0.12 to 2.3 eV. So a high barrier or a small cross-section here doesn't show that the real capture is slow."}, "known_error": "A random sample, of 69 levels of 25 defects, was repeated in HSE06 in a cell about twice as large, at one k-point. In gaps over 2 eV the levels moved by 0.3% of the gap on average, the relaxation energies by 1.5% of their mean and the barriers by 5% of theirs. In narrower gaps those were 1.3%, 7% and 27%, the last mostly in a few cases. Cross-sections typically moved under twofold, but at worst by over 10⁵ (in Ge). By the later, fuller set of those repeats, about one in nine distances between the minima, and one in seven Huang–Rhys factors, moved by 10% or more. Searching 26 crossings in all coordinates changed their barriers by about 20% of their mean, and lowered 5 by over 0.1 eV. In a small cell, VASP's HSE06 repeated 172 sums of the two relaxation energies to 0.3% of their mean in the wider gaps, and to 0.5% in the narrower. In one more it ended in another electronic state, and was 55% higher. A barrier that rests on an extended curve is rough. Searching 61 defects again, with three times the random moves, found a lower state at 7 of their 183 stable charges (4%).", "definitions": "Q is the mass-weighted distance along the straight line from the higher charge's minimum (x = 0) to the lower's (x = 1). A charge's relaxation energy is its energy at the other's structure above its own minimum. Its phonon energy is from the cell's curvature along Q about that minimum, and its Huang–Rhys factor counts the phonons in its relaxation. A barrier on the curves is the least classical energy at which the two states meet, with the carrier at its band's edge. Tunnelling or a crossing off the line can make a real activation energy far lower, and a repulsive centre's field adds to it. Marcus's is (released − λ)²/4λ, for the mean relaxation energy λ, where the two are within twofold. A capture is inverted if it releases more than the final charge's relaxation energy. Light's energies are vertical ones, between the level and that band's edge. They're given where they lie in the gap and both charges keep the carrier on the defect, and don't show that it glows. A width is at half height, for a Gaussian. It takes one vibration along the line for all those in the cell, and so is narrower than they would give wherever soft and stiff ones both take part. A cross-section is for direct capture by many phonons alone, into one final structure, and is the coefficient over √(3kT/m), with the density-of-states mass. It leaves out capture through excited or hydrogen-like states, other vibrations, Auger capture and light, so a real one can be far larger. The carrier is taken to be in its band, though many oxides trap holes by themselves. A host's atom between the sites, with an empty site beside it, has sometimes just swung aside by about 1 Å, with its bonds whole. A small v is a vacancy.", "notes_with_values_in_HSE06_unless_they_name_another_method": ["Some of these results are doubtful; see the notes after them."], "band_gap_eV": {"HSE06": 7.82, "DD-r²SCAN": 10.58, "HISS": 8.97, "r²SCAN": 6.61}, "level_above_valence_band_eV": {"HSE06": 5.35, "DD-r²SCAN": 7.14, "HISS": 5.98, "r²SCAN": 4.54}, "distance_between_the_minima_u½Å": {"HSE06": 7.23, "DD-r²SCAN": 5.63, "HISS": 6.23, "r²SCAN": 6.32}, "longest_move_of_an_atom_Å": {"HSE06": 1.16, "DD-r²SCAN": 0.69, "HISS": 0.84, "r²SCAN": 1.01}, "part_of_each_relaxation_energy_from_ions_beyond_the_cell_eV": 0.33, "states": [{"charge": -2, "net_spin_μB": 1, "structure_in_HSE06": "One Si lies between the sites, with 4 O at 1.60 to 1.62 Å. One O lies between the sites, with 2 Si at 1.60 to 1.62 Å. One O lies between the sites, with 2 Si at 1.58 to 1.79 Å. One As lies on a 4-fold site of Si, with 4 O at 1.60 to 1.72 Å. A 4-fold site of Si is empty, 1.67 Å from the Si, 2.42 Å from the O and 5.10 Å from the O. A 2-fold site of O is empty, 1.70 Å from the Si, 1.08 Å from the O and 3.67 Å from the O. A 2-fold site of O is empty, 2.68 Å from the Si, 1.61 Å from the O and 1.46 Å from the O. A 4-fold site of Si is empty, 2.78 Å from the Si, 2.51 Å from the O and 2.74 Å from the O.", "relaxation_energy_eV": {"HSE06": 1.33, "DD-r²SCAN": 1.7, "HISS": 1.54, "r²SCAN": 1.14}, "phonon_energy_meV": {"HSE06": 23, "DD-r²SCAN": 21, "HISS": 21, "r²SCAN": 20}, "Huang_Rhys_factor": {"HSE06": 47.0, "DD-r²SCAN": 67.0, "HISS": 59.0, "r²SCAN": 44.0}}, {"charge": -3, "net_spin_μB": 0, "structure_in_HSE06": "One Si lies between the sites, with 4 O at 1.60 to 1.62 Å. One O lies between the sites, with 2 Si at 1.60 to 1.62 Å. One O lies between the sites, with 2 Si at 1.58 to 1.79 Å. One As lies on a 4-fold site of Si, with 4 O at 1.60 to 1.71 Å. A 4-fold site of Si is empty, 1.69 Å from the Si, 2.40 Å from the O and 5.10 Å from the O. A 2-fold site of O is empty, 1.70 Å from the Si, 1.05 Å from the O and 3.69 Å from the O. A 2-fold site of O is empty, 2.66 Å from the Si, 1.63 Å from the O and 1.43 Å from the O. A 4-fold site of Si is empty, 2.76 Å from the Si, 2.55 Å from the O and 2.68 Å from the O.", "relaxation_energy_eV": {"HSE06": 2.13, "DD-r²SCAN": 1.82, "HISS": 1.98, "r²SCAN": 1.78}, "phonon_energy_meV": {"HSE06": 22, "DD-r²SCAN": 21, "HISS": 21, "r²SCAN": 21}, "Huang_Rhys_factor": {"HSE06": 84.0, "DD-r²SCAN": 72.0, "HISS": 83.0, "r²SCAN": 72.0}}], "electron_capture": {"reaction": "As_Si–v_Si(-2) + e⁻ → As_Si–v_Si(-3)", "centre": "repulsive", "energy_released_eV": {"HSE06": 2.47, "DD-r²SCAN": 3.44, "HISS": 3.0, "r²SCAN": 2.06}, "barrier_on_the_curves_eV": {"HSE06": 0.02, "r²SCAN": 0.01}, "Marcus's_barrier_eV": {"HSE06": 0.08, "DD-r²SCAN": 0.4, "HISS": 0.22, "r²SCAN": 0.06}, "emitted_light_eV": {"HSE06": 0.34, "DD-r²SCAN": 1.63, "HISS": 1.02, "r²SCAN": 0.29}, "its_width_at_0_K_eV": {"DD-r²SCAN": 0.62, "HISS": 0.64}, "absorbed_light_that_frees_the_carrier_eV": {"HSE06": 3.8, "DD-r²SCAN": 5.14, "HISS": 4.53, "r²SCAN": 3.2}, "doubts_on_the_cross_section": "A point charge overstates the repulsion of so heavy or weakly screened a carrier.", "direct_multiphonon_cross_section_at_300_K_cm²": {"HSE06": 7.1e-23, "r²SCAN": 6.3e-23}, "in_HSE06": {"coupling_eV_per_u½Å": 0.012, "coupling_taken_at": "As_Si–v_Si(-3)", "Sommerfeld_factor_at_300_K": 1.3e-08, "coefficient_at_300_K_cm³_per_s": 1.2e-15, "cross_section_cm²": {"150 K": "under 1e-24", "450 K": 9e-22}, "its_activation_energy_near_300_K_eV": 0.18}}, "hole_capture": {"reaction": "As_Si–v_Si(-3) + h⁺ → As_Si–v_Si(-2)", "centre": "attractive", "energy_released_eV": {"HSE06": 5.35, "DD-r²SCAN": 7.14, "HISS": 5.98, "r²SCAN": 4.54}, "barrier_rests_on_an_extended_curve_in": "HSE06, DD-r²SCAN and r²SCAN", "barrier_on_the_curves_eV": {"HSE06": "over 2.5", "DD-r²SCAN": "over 2.5", "HISS": "not found, as the level stops moving", "r²SCAN": "over 2.5"}, "Marcus's_barrier_eV": {"HSE06": 1.89, "DD-r²SCAN": "over 2.5", "HISS": "over 2.5", "r²SCAN": 1.63}, "emitted_light_eV": {"HSE06": 4.02, "DD-r²SCAN": 5.44, "HISS": 4.44, "r²SCAN": 3.41}, "its_width_at_0_K_eV": {"HSE06": 0.51, "DD-r²SCAN": 0.59, "HISS": 0.5, "r²SCAN": 0.51}, "absorbed_light_that_frees_the_carrier_eV": {"HSE06": 7.48, "DD-r²SCAN": 8.95, "HISS": 7.95, "r²SCAN": 6.32}, "doubts_on_the_cross_section": "In HSE06 the capture releases over three times its relaxation energy, where one vibration gives far too little, and other routes usually take over. An attractive centre often captures much faster through its hydrogen-like states.", "direct_multiphonon_cross_section_at_300_K_cm²": {"HSE06": "under 1e-24", "r²SCAN": "under 1e-24"}, "in_HSE06": {"coupling_eV_per_u½Å": 0.006, "coupling_taken_at": "As_Si–v_Si(-2)", "Sommerfeld_factor_at_300_K": 190.0}}, "agreement_between_methods": {"the_level_lies": {"in the gap's upper half": "HSE06, DD-r²SCAN, HISS and r²SCAN"}, "the_lower_barrier_on_the_curves_is": {"the electron's": "HSE06, DD-r²SCAN and r²SCAN"}, "the_electron's_capture_is": {"inverted": "HSE06, DD-r²SCAN, HISS and r²SCAN"}, "the_hole's_capture_is": {"inverted": "HSE06, DD-r²SCAN, HISS and r²SCAN"}, "range_of_λ_among_the_hybrids_as_percent_of_its_mean": 2}, "atoms_in_HSE06": {"orbital_that_takes_the_carrier": "By Löwdin's projections at x = 0.5 and one k-point, which can make like atoms differ, it has 50% on O3 (mostly p) and 37% on O11 (mostly p), and 3% on the half of the atoms that is furthest from the defect.", "bonds_and_near_distances_that_change_most_Å_from_-2_to_-3": ["O11–O3 2.251 → 3.354", "O3–O2 2.914 → 3.451", "O5–O2 4.166 → 4.063", "Si4–O3 1.591 → 1.537", "Si4–O13 1.634 → 1.684", "Si5–O11 1.575 → 1.526", "Si4–O14 1.643 → 1.675", "Si4–O12 1.622 → 1.653", "Si5–O15 1.640 → 1.665"], "columns": "atom | place at x = 0, in Å from the defect's middle | move to x = 1, in Å | moments at x = 0 and 1, in μB | Bader charges likewise", "about_those_places": "The cell is periodic, and some of these atoms lie nearer to each other, or to the defect's middle, by their images in the next cell than by these places."}, "curves_in_HSE06": {"columns": "x | Q in u½Å | the cell's energy in eV above its own minimum, of As_Si–v_Si(-2) | of As_Si–v_Si(-3). Brackets mark a point that the curve leaves out, as one charge's electrons are changing their state there or before it, and a dash one that wasn't obtained.", "points": ["-0.67 | -4.86 | 2.615 | (7.393)", "-0.52 | -3.78 | 1.432 | (5.833)", "-0.37 | -2.69 | 0.641 | 4.321", "-0.23 | -1.68 | 0.218 | 3.141", "0.00 | 0.00 | 0.000 | 1.802", "0.10 | 0.72 | 0.028 | 1.415", "0.20 | 1.45 | 0.097 | 1.108", "0.30 | 2.17 | 0.191 | 0.861", "0.40 | 2.89 | 0.296 | 0.657", "0.50 | 3.62 | 0.402 | 0.484", "0.60 | 4.34 | 0.506 | 0.333", "0.70 | 5.06 | 0.608 | 0.204", "0.80 | 5.79 | 0.716 | 0.100", "0.90 | 6.51 | 0.840 | 0.027", "1.00 | 7.23 | 0.994 | 0.000", "1.23 | 8.91 | 1.559 | 0.198", "1.39 | 10.07 | 2.206 | 0.640", "1.55 | 11.24 | (3.143) | 1.431", "1.72 | 12.41 | – | 2.629"]}, "host_crystal": {"primitive_cell_Å": ["4.9192 0.0000 0.0000", "-2.4596 4.2602 0.0000", "0.0000 0.0000 5.4160"], "supercell_matrix": [[-2, 1, 0], [-2, -3, 0], [2, 1, 2]], "nearest_image_Å": 13, "means_over_directions_in_r²SCAN": {"optical_permittivity": 2.4, "static_permittivity": 4.5, "mean_longitudinal_optical_phonon_meV": 124}, "masses_of_one_band_and_valley_in_HSE06": {"electron": {"density_of_states": 0.49, "harmonic_mean": 0.49}, "hole": {"density_of_states": 4.2, "harmonic_mean": 3.0}}}, "notes_on_the_results": {"notes_with_values_in_HSE06_unless_they_name_another_method": ["As_Si–v_Si(-2) is never the lowest charge (a negative U), by at least 0.09 eV: -1 and -3 are equal at 5.17 eV from the valence band's edge.", "This As_Si–v_Si(-3) lies 0.27 eV above the lowest that was found at that charge, and so is metastable. The level between the two charges' lowest states is at 5.08 eV from the valence band's edge.", "In HSE06, DD-r²SCAN, HISS and r²SCAN the charge correction of As_Si–v_Si(-3) is large or fits poorly, so the level is less sure.", "In HSE06, DD-r²SCAN, HISS and r²SCAN an atom moves by over 0.6 Å, so one straight vibration describes the change only roughly.", "In DD-r²SCAN and HISS an atom ended over 0.25 Å from its start, so the values are for another structure than HSE06's.", "In HISS the level stops moving along the line before it reaches the valence band. An excited state, which an extended curve may follow, or other motions could still take it there, so this doesn't show that holes are captured slowly.", "In HISS the carrier moves to other atoms on the way to the valence band, and the curves follow it. Its first orbital might still reach the band.", "A level that involves a strongly relaxed state can depend on the cell. "]}, "run_times": ["HSE06 relaxation and search for lower electronic states in our DFT code, 4 runs (143 atoms): 17 to 39 s each on one H100.", "HSE06 in our DFT code: both charges' relaxations, the points of both curves, and the searches for lower electronic states (143 atoms): 201 s on one H100.", "HSE06 relaxation of the perfect supercell, and band edges in the primitive cell, in our DFT code (144 atoms): 15 s on one H200.", "HSE06 electron–phonon couplings with the band edges in our DFT code (143 atoms): 114 s on one H100.", "DD-r²SCAN in our DFT code: both charges' relaxations, the points of both curves, and the searches for lower electronic states (143 atoms): 286 s on one H100.", "DD-r²SCAN relaxation of the perfect supercell, and band edges in the primitive cell, in our DFT code (144 atoms): 14 s on one H200.", "HISS in our DFT code: both charges' relaxations, the points of both curves, and the searches for lower electronic states (143 atoms): 259 s on one H100.", "HISS relaxation of the perfect supercell, and band edges in the primitive cell, in our DFT code (144 atoms): 24 s on one H200.", "r²SCAN in our DFT code: both charges' relaxations, the points of both curves, and the searches for lower electronic states (143 atoms): 804 s on 32 vCPUs (AMD EPYC 9755).", "r²SCAN relaxation of the perfect supercell, and band edges in the primitive cell, in our DFT code (144 atoms): 10 s on 32 vCPUs (AMD EPYC)."]}